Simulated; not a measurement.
{"formula": "Al8Si", "space_group": "I4/mmm", "property": "electric field gradients and quadrupole couplings", "method": {"name": "r²SCAN", "program": "dft", "known_error": "In our tests on 74 crystals, 83 quadrupole couplings of various elements lay typically 10% from the measured ones, and within 25% four times in five, though small ones can be far off."}, "notes": ["The gradients are for atoms at rest. Vzz is the tensor's principal value of largest size. A coupling is the size of eQVzz/h, for the isotope's tabulated quadrupole moment Q (Stone, IAEA, INDC(NDS)-0833, 2021). A site's number counts its element's sites in the structure's order."], "caution": "Some of these results are doubtful; see the notes after them.", "structure": {"cell": {"a": 8.403, "c": 3.987}, "sites": [["Al", "8h", 0.3341, 0.3341, 0], ["Al", "8i", 0.3322, 0, 0], ["Si", "2a", 0, 0, 0]], "relaxed_in": "r²SCAN", "starting_structure": "a calculated one from the Alexandria database"}, "values": {"sites": {"Al1": {"Vzz_1e21_V_per_m2": -0.41, "asymmetry": 0.36, "Vzz_axis": "at right angles to c", "isotope": "27Al", "quadrupole_coupling_size_MHz": 1.44, "highest_NQR_line_MHz": 0.422}, "Al2": {"Vzz_1e21_V_per_m2": 0.3, "asymmetry": 0.21, "Vzz_axis": "at right angles to c (along its bonds to Al and Si)", "isotope": "27Al", "quadrupole_coupling_size_MHz": 1.05, "highest_NQR_line_MHz": 0.312}, "Si": {"Vzz_1e21_V_per_m2": null}}}, "ground_state": {"method": "r²SCAN", "program": "dft", "energy_above_hull_meV_per_atom": 64, "magnetic_order": "none"}, "notes_on_the_results": {"notes": ["In 10²¹ V/m², Vzz comes out as +0.1 (asymmetry 0.00) at Si. That isn't given as a value, since it changes much with the k-points.", "At Al2, a coarser mesh of k-points changes the gradient by 7%.", "By Löwdin's projections, Al1's p orbital along the axis of Vzz holds 0.70 electrons, and the two across it 0.68 each on average; Al2's p orbital along the axis of Vzz holds 0.67 electrons, and the two across it 0.69 each on average. These counts move charge from anions to cations, so they compare only between sites with like neighbours, and to about 0.03 electron. In our tests an imbalance of under 0.2 electron followed the gradient poorly."]}, "run_times": {"this_property": ["r²SCAN single point with electric field gradients (9 atoms, 3,000 k-points): 5 s on 16 vCPUs (AMD EPYC).", "r²SCAN single point with electric field gradients (9 atoms, 1,280 k-points): 7 s on 4 vCPUs (AMD EPYC).", "r²SCAN single point (9 atoms, 648 k-points): 6 s on 4 vCPUs (AMD EPYC).", "Together these used 2.2 vCPU-minutes."]}}